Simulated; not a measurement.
{"formula": "AuAsO4", "space_group": "C2/c", "property": "point defect", "of": {"defect": "W on As's site"}, "method": {"name": "r²SCAN supercell at one k-point, searched from several starting structures in PBEsol, relaxed in VASP, given its energies by single points in our DFT code, corrected for its size, and set against HSE06's band edges", "program": "VASP 6.6.1 for the supercells' structures, with our DFT code for their energies, our DFT code for the band edges and the permittivity, and pydefect 0.10.1 for the correction", "known_error": "Twenty donors' levels were 0.15 eV from measured ones on average, but the seven deeper than 0.1 eV were 0.4 off and the worst 1.4; formation energies were 0.5 eV off for Schottky and Frenkel pairs, nearly all in halides, and a like calculation of neutral oxygen vacancies was 0.8 eV off. All those tests but the oxygen vacancies' had VASP's energies for the supercells, and not our DFT code's. The cells weren't relaxed again in our DFT code, which would usually change the energies only slightly. A capture's relaxation and emission peak are more sensitive to that."}, "notes": ["Charges from +1 to −1 were calculated, in a supercell of 48 atoms whose images lie 9.8 Å apart. There, at one mean-value k-point, away from Γ, VASP relaxed eight defect structures with PBEsol, and then, with r²SCAN, the best at each charge that the defect held. A relaxation stops, often at its first step in the second functional, once it is predicted to gain under 4 meV more in the first or 8 meV in the second, and that gain is counted. One that runs out of steps may have up to 50 meV left. The size correction (after Kumagai and Oba) uses a static permittivity of 5.1 to 6.9 by axis.", "Where W has a partly filled d or f shell, its levels are less sure, since r²SCAN misplaces such a shell.", "The remaining notes are on the crystal's structure and ground state.", "In our tests on compounds of Rh, Ir, Pd, Pt or Au with oxygen or a halogen, the gap in r²SCAN was typically 30 to 50% narrower than HSE06's, which may itself be too wide."], "caution": "Some of these results are doubtful; see the notes after them.", "structure": {"cell": {"a": 8.031, "b": 5.879, "c": 7.849, "beta": 96.33}, "sites": [["Au", "4c", 0.25, 0.25, 0], ["As", "4e", 0, 0.0658, 0.25], ["O", "8f", 0.0212, 0.2291, 0.0743], ["O", "8f", 0.1808, 0.0861, 0.7826]], "relaxed_in": "r²SCAN", "starting_structure": "a calculated one from the Materials Project"}, "values": {"host_band_gap_eV": 3.72, "stable_charges": [1, 0, -1], "transition_levels": [{"charges": "+1/0", "above_valence_band_eV": 2.35, "below_conduction_band_eV": 1.36}, {"charges": "0/-1", "above_valence_band_eV": 3.2, "below_conduction_band_eV": 0.52}], "formation_energy_with_fermi_level_at_valence_band_top_eV": {"+1": -0.23, "0": 2.13, "-1": 5.32}, "formation_energy_with_fermi_level_in_mid_gap_eV": 1.63, "growth_for_these_energies": {"chemical_potentials_from_elements_at_0_K_eV": {"W": -7.99, "As": -3.18}, "in_equilibrium_with": ["elemental Au", "solid As₂O₅ from the Materials Project", "solid WO₃ from the Materials Project"]}, "unpaired_electrons": {"+1": 0, "0": 1, "-1": 0}, "capture_of_a_carrier": {"charge_before": 0, "captures": "hole", "zero_phonon_line_eV": 2.35, "relaxation_energy_eV": 0.3, "mean_phonon_energy_meV": 79, "huang_rhys_factor": null, "classical_barrier_to_nonradiative_capture_eV": null, "emission_peak_if_radiative_eV": 2.06, "emission_width_at_300_K_eV": 0.38}}, "ground_state": {"method": "r²SCAN", "program": "our DFT code", "energy_above_hull_meV_per_atom": 0, "magnetic_order": "none"}, "notes_on_the_results": {"notes": ["Aligned by the mean electrostatic potential, HSE06's valence-band top lies 0.89 eV below r²SCAN's, and its conduction-band bottom 0.52 eV above r²SCAN's, whose gap is 2.31 eV with the supercell's settings. These values leave out spin–orbit coupling, which widens the ground state's gap by 0.02 eV. Unless it is said below, a deep level stays put while those edges move, so its depth changes by that edge's shift.", "The formation energies and levels are from single points in our DFT code with r²SCAN, at the same k-point, on the structures that VASP relaxed: the perfect cell's and the defect's at charges of +1, 0 and −1. The elements' energies are our DFT code's too, as the chemical potentials are. The structures, the spins, the orbitals that decide which states count and the relaxation that follows a capture are VASP's. So are r²SCAN's own gap and band edges above, and the energy by which the perfect crystal traps a carrier, which therefore compares only roughly with the energies here.", "At a charge of +1, it has 4 O at 1.80 Å, where As had 4 O at 1.70 Å. At a charge of 0, with one unpaired electron and 51% of the atoms' spin on one W and two Au, it has 4 O at 1.81 Å, where As had 4 O at 1.70 Å. At a charge of −1, it has 4 O at 1.81 Å, where As had 4 O at 1.70 Å.", "By these energies the crystal can't form from O₂ at 1000 K and 1 bar (−1.10 eV for O), so the growth that needs the least of that gas is taken, whether or not it is the best.", "At a charge of 0 the defect can capture a hole from the valence-band top, which frees 2.35 eV. The atoms then move, by 0.9 amu^½ Å in mass-weighted distance, and give 0.30 eV to phonons, so the emission peaks at 2.06 eV. Of that relaxation, 0.15 eV is the correction for the cell's size, mostly for the ions' polarisation beyond it. The motion and its forces are only those within the cell. By the forces that set off that motion, the phonons' mean energy is 79 meV. That makes the band 0.36 eV wide at half its height in the cold, and 0.38 eV at 300 K. The classical barrier to capture and the Huang–Rhys factor are too sensitive to the small forces that were left on the initial structure to be given. Any error in HSE06's gap passes into these energies. Stiff modes rule the phonons' mean energy, so a Huang–Rhys factor made from it would be a lower bound. In our tests in GaN, this method's emission peaks were 0.15 to 0.9 eV too low.", "With the Fermi level less than 0.23 eV above the valence-band top its energy is below zero, so it would form until it had pushed the Fermi level back.", "By this method, the last electron at a charge of −1 is bound hardly more deeply, if at all, than one that traps itself in the perfect crystal, which gains 0.61 eV with its self-interaction avoided. So it may belong or pass to the host, and that charge may not be stable. Only the nearest neighbours are listed, so longer bonds may be left out. HSE06 often makes so wide a gap too narrow, by a few tenths of an eV or, in the widest, by over 2 eV, so levels may lie further from one edge or both than is given, and one just inside the true gap may be missed. The edges' error also passes into the formation energies of charged states, and of those with a shallow or localised carrier."]}, "run_times": {"this_property": ["Our DFT code, r²SCAN single point, 5 runs: from 9 s (12 atoms, 48 k-points) to 50 s (48 atoms, 1 k-point, spin-polarised) on 4 vCPUs, summing to 1.9 min.", "Our DFT code, HSE06 single point with band energies (12 atoms, 48 k-points, bands at 3 k-points): 54 s on 16 vCPUs (AMD EPYC).", "Our DFT code, r²SCAN single point with band energies (12 atoms, 108 k-points, bands at 4 k-points): 12 s on 4 vCPUs (AMD EPYC).", "Our DFT code, r²SCAN DFPT Γ-point phonons, permittivity and Born charges with their ground state (12 atoms, 96 k-points, further k-points of its own for the field's response): 31 s on 16 vCPUs (AMD EPYC).", "pydefect, finite-size charge corrections, 10 runs: 2 to 3 s each on 4 vCPUs, summing to 24 s.", "Its runs, timed or not, include those on the perfect crystal, and any on an element, but not those behind its hull of competing phases."]}}